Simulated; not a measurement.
{"material": "amorphous SiO₂/largely crystalline HfO₂ with an oxide layer of Pr, at 10.9×10¹⁴ cations/cm²", "family": "thinner and thicker dipole layers between amorphous silica and largely crystalline hafnia", "design": {"dopant": "Pr", "codopant": null, "share": 50, "cations": 12}, "added_cations_1e14_per_cm2": {"Pr": 10.88}, "method": "Learned potentials made this structure. NEP89 quenched the two films, and PET-MAD relaxed them, and then, with every mass set to 25 u, melted the middle of the stack at 5000 K, held it at 3200 K for 4.5 ps, cooled it to 1400 K in 9 ps and then to 100 K, and relaxed it. r²SCAN in our DFT code at 500 eV (PAW, Γ point, dipole correction) then relaxed it for up to 12 steps, towards 0.12 eV/Å. Atoms tagged 0 stayed where the potentials put them, and those tagged 2 moved as one body. The undoped stacks' and crystalline oxides' values were calculated beforehand in our DFT code, with the same PAW files. A threshold shift is the vacuum step of a blank, which is the same stack with a layer of HfO₂, less this stack's. The learned potential is poor for open 4f shells, so it melted La in place of Pr, and only the DFT relaxation tells the two apart. There Pr is trivalent, with its 4f electrons held in the core, so their levels are left out of the gap. The blank's layer has as many cations as this one. What HSE06 adds to the blank is taken from a blank with eight. No cell was tested for whether bonds still join the silica to the hafnia.", "check_against_measurements": "At this dose the method failed its check. With La, Al and Y, mean shifts from the blank were 0.37 V off, where predicting no shift gives 0.29, though the three came out in the measured order. From the stack with no layer, which wasn't the check's zero, they were 0.20 V off. The measured values were interpolated or scaled from other doses, and the other elements and quantities are unchecked at this one. No measured shift was compared for Pr.", "limits": "There is no silicon channel, gate metal or fixed charge, and the layer was put at the interface by hand. The potentials have no explicit long-range electrostatics. PET-MAD's energies favour large dipoles more than r²SCAN's do, so it probably exaggerates differences between layers. The slab's free faces can set its gap. The melt's height is fixed by an assumed volume for each oxide, which the added thickness mostly repeats.", "note": "This is one small glass. Its step scatters from glass to glass by 0.6 to 1.2 V, depending on the layer, so only the mean of many is a prediction. A state's shares are as our DFT code divides it among the atoms, and another division would give other shares.", "caution": "Some of these results are doubtful; see the notes after them.", "zero_of_the_shifts": "The blank only adds HfO₂ to HfO₂, which should shift nothing, yet its vacuum step lies 0.41 ± 0.05 V from that of the stack with no layer, for an unknown cause. So the zero of these shifts is unsure by about that much, and those from the blank were mostly more negative than the measured ones.", "threshold_shift_of_all_cells_V": {"mean": -0.858, "standard_error": 0.08, "cells": 127, "mean_from_the_stack_with_no_layer": -0.445}, "r2SCAN": {"vacuum_step_hafnia_less_silica_eV": -1.864, "slab_gap_eV": 4.14, "highest_filled_state_shares": {"O": 0.95, "Si": 0.03, "Hf": 0.0, "Pr": 0.02}, "lowest_empty_state_shares": {"O": 0.51, "Si": 0.03, "Hf": 0.11, "Pr": 0.34}, "threshold_shift_V": 1.771, "largest_force_left_eV_per_angstrom": 0.091, "dopants": {"Pr": {"effective_coordination_number": 5.72, "oxygen_bond_angstrom": 2.437, "share_of_its_oxygens_on_Si": 0.41, "share_of_its_oxygens_on_Hf": 0.61}}, "Si_O_Si_bridges": 40, "oxygens_on_one_Si": 16, "O_O_bonds": 0}, "HSE06_on_that_structure": {"vacuum_step_hafnia_less_silica_eV": -1.972, "slab_gap_eV": 5.216}, "structure_from_the_learned_potentials": {"cell_angstrom": [10.5, 10.5, 31.0], "elements": "O O O O Si O O Si O O O Si O O Si O O Si O O O O O O O O O O Si O Si O Si O O Si O Si O O O O Si O Si O O Si O O Si Si Si O O Si O O O O O Si Si O Si Si O Si Si Si O O O O O O O O O O O Hf Hf O Hf Hf O O O O O O O O O O O O O Hf O Hf O Hf O O O Hf O O O O Hf O O O O O Hf O Hf O Hf Hf Hf Hf Hf Hf Hf Hf O O O Hf Hf O O Hf O O O Hf O Hf O Pr Pr O Pr Pr O O O Pr Pr O O O Pr O O Pr Pr O O Pr O O O Pr Pr O O O", "tags": "101111010100111100110011010010011000100010010101010101110000000101001001112111112221212111222121222222121211122211112212112111112122122222221112111111111111111111111111111111", "positions_angstrom": [[1.275, 2.225, 9.613], [8.316, 8.392, 5.517], [8.248, 5.12, 14.747], [10.231, 1.843, 11.805], [0.263, 2.898, 10.638], [9.515, 6.757, 12.689], [6.318, 6.711, 5.339], [3.804, 1.406, 12.085], [1.421, 1.264, 5.593], [6.146, 10.288, 10.6], [6.534, 1.057, 6.018], [5.37, 5.598, 6.03], [8.208, 8.84, 13.821], [4.199, 5.276, 9.813], [9.646, 8.276, 13.356], [6.963, 6.875, 11.992], [9.181, 1.003, 5.659], [1.27, 0.757, 8.89], [6.366, 0.049, 17.649], [4.627, 1.65, 16.518], [0.269, 9.429, 5.793], [5.67, 9.144, 5.825], [5.987, 4.845, 13.628], [3.156, 7.48, 8.912], [2.613, 5.385, 7.634], [2.768, 5.558, 14.275], [7.86, 4.992, 8.195], [8.038, 2.604, 7.375], [7.461, 4.134, 13.609], [3.978, 0.631, 5.794], [2.709, 4.539, 6.249], [8.995, 6.104, 10.201], [2.758, 8.091, 10.333], [3.137, 3.019, 6.547], [5.168, 0.045, 8.091], [8.206, 8.943, 8.418], [0.745, 10.294, 10.021], [0.126, 0.5, 6.176], [1.202, 4.577, 5.657], [2.591, 0.856, 7.963], [1.234, 3.69, 11.792], [9.595, 8.329, 7.839], [6.825, 8.054, 6.1], [3.218, 7.474, 11.776], [2.78, 1.459, 6.462], [4.095, 1.365, 10.462], [8.992, 4.563, 5.855], [8.325, 6.108, 11.69], [10.44, 6.802, 5.865], [0.581, 2.782, 14.243], [10.389, 5.257, 6.338], [10.393, 9.035, 10.555], [3.793, 6.082, 8.474], [10.237, 9.256, 12.178], [9.562, 3.625, 9.903], [6.186, 1.091, 16.397], [3.939, 5.173, 5.362], [8.042, 10.459, 7.852], [7.034, 8.044, 7.729], [0.086, 0.824, 7.788], [4.993, 6.322, 7.431], [9.786, 8.22, 6.224], [7.77, 4.099, 6.845], [8.83, 8.99, 9.993], [9.235, 4.966, 9.064], [4.795, 0.019, 9.746], [6.305, 4.276, 6.187], [5.329, 0.082, 6.468], [0.986, 2.321, 12.781], [7.97, 1.132, 6.74], [10.423, 5.112, 7.972], [1.089, 7.937, 10.386], [4.986, 3.604, 21.988], [10.212, 3.596, 21.893], [5.746, 7.111, 25.607], [9.936, 8.84, 19.686], [9.862, 1.969, 19.803], [6.97, 0.034, 21.353], [3.586, 4.384, 17.234], [6.873, 8.623, 19.481], [8.509, 1.859, 23.845], [1.789, 8.856, 25.233], [4.375, 0.108, 24.134], [5.13, 5.624, 19.761], [9.623, 3.61, 24.134], [5.896, 5.45, 21.628], [5.787, 5.354, 23.651], [6.336, 6.284, 16.57], [9.058, 7.051, 17.332], [9.867, 7.051, 21.96], [8.188, 7.106, 25.66], [2.936, 0.107, 25.658], [3.26, 5.358, 23.846], [4.276, 7.773, 15.229], [0.496, 7.109, 25.605], [2.837, 10.316, 18.263], [5.746, 3.607, 25.609], [0.539, 8.856, 23.648], [2.937, 3.607, 25.661], [1.788, 5.357, 25.233], [8.188, 0.107, 25.658], [7.041, 8.856, 25.235], [10.202, 5.175, 19.794], [1.789, 1.855, 25.234], [4.446, 7.02, 21.965], [0.537, 5.358, 23.647], [1.73, 10.34, 21.368], [3.256, 0.38, 20.166], [3.393, 7.135, 18.064], [3.26, 1.858, 23.845], [8.511, 8.856, 23.844], [8.508, 5.358, 23.843], [0.355, 8.881, 21.484], [7.759, 4.638, 18.616], [7.706, 2.561, 13.819], [7.732, 4.792, 21.348], [8.188, 3.609, 25.661], [5.787, 1.849, 23.652], [3.351, 6.064, 16.179], [0.536, 1.848, 23.649], [3.441, 6.806, 20.094], [9.78, 0.112, 21.982], [7.04, 1.855, 25.236], [5.845, 8.868, 21.411], [2.745, 0.942, 16.683], [0.754, 5.526, 21.489], [0.552, 1.673, 21.43], [8.203, 5.397, 16.826], [4.374, 3.608, 24.138], [5.822, 1.747, 21.496], [2.937, 7.107, 25.659], [5.788, 8.855, 23.651], [4.474, 0.178, 21.958], [9.625, 0.108, 24.132], [7.04, 5.357, 25.236], [3.26, 8.857, 23.844], [0.496, 3.609, 25.603], [4.375, 7.109, 24.135], [5.747, 0.108, 25.607], [0.496, 0.108, 25.605], [4.712, 1.718, 19.789], [8.752, 3.648, 20.157], [6.977, 7.25, 21.682], [9.625, 7.108, 24.132], [2.046, 10.049, 15.526], [6.459, 7.113, 14.296], [8.426, 6.953, 19.903], [9.865, 4.139, 16.678], [1.374, 4.085, 18.234], [9.462, 1.958, 15.914], [3.508, 9.532, 10.163], [1.291, 2.159, 16.994], [2.201, 1.25, 12.61], [6.908, 0.384, 12.765], [5.468, 3.534, 18.379], [2.344, 5.073, 20.337], [7.174, 2.391, 20.094], [4.454, 0.114, 12.884], [0.303, 8.641, 17.031], [4.275, 8.842, 20.028], [1.733, 7.403, 21.086], [4.09, 5.005, 12.036], [5.32, 8.482, 17.77], [2.066, 2.071, 20.212], [7.134, 2.388, 16.797], [2.84, 8.953, 13.675], [0.283, 8.016, 14.495], [1.407, 6.103, 16.519], [4.337, 2.818, 12.581], [8.224, 0.163, 19.269], [0.486, 5.327, 14.497], [6.486, 0.308, 15.03], [9.566, 10.464, 17.117], [8.233, 4.558, 12.209]]}, "structure_after_r2SCAN": {"cell_angstrom": [10.5, 10.5, 31.0], "elements": "O O O O Si O O Si O O O Si O O Si O O Si O O O O O O O O O O Si O Si O Si O O Si O Si O O O O Si O Si O O Si O O Si Si Si O O Si O O O O O Si Si O Si Si O Si Si Si O O O O O O O O O O O Hf Hf O Hf Hf O O O O O O O O O O O O O Hf O Hf O Hf O O O Hf O O O O Hf O O O O O Hf O Hf O Hf Hf Hf Hf Hf Hf Hf Hf O O O Hf Hf O O Hf O O O Hf O Hf O Pr Pr O Pr Pr O O O Pr Pr O O O Pr O O Pr Pr O O Pr O O O Pr Pr O O O", "tags": "101111010100111100110011010010011000100010010101010101110000000101001001112111112221212111222121222222121211122211112212112111112122122222221112111111111111111111111111111111", "positions_angstrom": [[1.264, 2.251, 9.557], [8.316, 8.392, 5.517], [8.017, 5.347, 14.473], [10.197, 1.867, 11.74], [0.238, 2.904, 10.569], [9.383, 6.853, 12.568], [6.318, 6.711, 5.339], [3.743, 1.444, 12.004], [1.421, 1.264, 5.593], [6.093, 10.341, 10.558], [6.534, 1.057, 6.018], [5.37, 5.598, 6.03], [8.054, 9.038, 13.508], [4.136, 5.28, 9.808], [9.495, 8.372, 13.234], [6.904, 7.066, 11.695], [9.181, 1.003, 5.659], [1.27, 0.757, 8.89], [6.087, 0.298, 17.466], [4.39, 1.833, 16.206], [0.269, 9.429, 5.793], [5.67, 9.144, 5.825], [5.763, 5.042, 13.379], [3.199, 7.525, 8.823], [2.613, 5.385, 7.634], [2.502, 5.62, 14.02], [7.86, 4.992, 8.195], [8.038, 2.604, 7.375], [7.238, 4.329, 13.385], [3.978, 0.631, 5.794], [2.709, 4.539, 6.249], [9.058, 6.176, 10.114], [2.738, 8.092, 10.234], [3.137, 3.019, 6.547], [5.168, 0.045, 8.091], [8.206, 8.943, 8.418], [0.756, 10.329, 10.048], [0.126, 0.5, 6.176], [1.202, 4.577, 5.657], [2.591, 0.856, 7.963], [1.219, 3.722, 11.696], [9.595, 8.329, 7.839], [6.825, 8.054, 6.1], [3.148, 7.468, 11.677], [2.78, 1.459, 6.462], [4.008, 1.392, 10.384], [8.992, 4.563, 5.855], [8.231, 6.233, 11.513], [10.44, 6.802, 5.865], [0.445, 2.917, 14.118], [10.389, 5.257, 6.338], [10.407, 9.034, 10.495], [3.793, 6.082, 8.474], [10.363, 9.238, 12.137], [9.506, 3.618, 9.89], [5.943, 1.256, 16.162], [3.939, 5.173, 5.362], [8.042, 10.459, 7.852], [7.034, 8.044, 7.729], [0.086, 0.824, 7.788], [4.993, 6.322, 7.431], [9.786, 8.22, 6.224], [7.77, 4.099, 6.845], [8.834, 9.014, 9.988], [9.235, 4.966, 9.064], [4.745, 0.042, 9.713], [6.305, 4.276, 6.187], [5.329, 0.082, 6.468], [0.925, 2.389, 12.716], [7.97, 1.132, 6.74], [10.423, 5.112, 7.972], [1.07, 7.935, 10.224], [4.797, 3.846, 21.555], [10.009, 3.829, 21.454], [5.568, 7.352, 25.156], [9.777, 9.088, 19.265], [9.671, 2.22, 19.342], [6.768, 0.272, 20.963], [3.409, 4.6, 16.914], [6.722, 8.816, 19.1], [8.331, 2.1, 23.393], [1.611, 9.097, 24.782], [4.197, 0.349, 23.682], [4.956, 5.862, 19.311], [9.444, 3.85, 23.682], [5.715, 5.689, 21.179], [5.609, 5.595, 23.2], [6.237, 6.711, 16.217], [8.937, 7.305, 17.109], [9.702, 7.302, 21.526], [8.01, 7.346, 25.208], [2.758, 0.348, 25.206], [3.082, 5.599, 23.394], [4.041, 7.94, 14.843], [0.317, 7.35, 25.154], [2.498, 10.505, 17.877], [5.568, 3.848, 25.157], [0.36, 9.096, 23.197], [2.758, 3.848, 25.21], [1.61, 5.598, 24.782], [8.009, 0.348, 25.206], [6.863, 9.097, 24.783], [10.033, 5.403, 19.371], [1.611, 2.096, 24.782], [4.251, 7.257, 21.519], [0.359, 5.599, 23.196], [1.554, 10.595, 20.936], [3.068, 0.603, 19.725], [3.209, 7.418, 17.645], [3.081, 2.099, 23.393], [8.333, 9.097, 23.393], [8.33, 5.599, 23.392], [0.198, 9.131, 21.047], [7.519, 4.904, 18.231], [7.514, 2.76, 13.655], [7.56, 5.056, 20.913], [8.009, 3.85, 25.209], [5.609, 2.09, 23.2], [3.11, 6.253, 15.861], [0.358, 2.089, 23.198], [3.271, 7.055, 19.65], [9.593, 0.353, 21.524], [6.861, 2.096, 24.784], [5.677, 9.096, 20.96], [2.478, 1.14, 16.306], [0.584, 5.77, 21.045], [0.356, 1.916, 20.968], [8.032, 5.732, 16.513], [4.196, 3.849, 23.686], [5.621, 1.978, 21.06], [2.758, 7.348, 25.207], [5.609, 9.096, 23.199], [4.271, 0.417, 21.517], [9.447, 0.349, 23.681], [6.861, 5.598, 24.784], [3.081, 9.098, 23.392], [0.318, 3.85, 25.152], [4.196, 7.35, 23.683], [5.568, 0.349, 25.155], [0.317, 0.348, 25.154], [4.49, 1.979, 19.373], [8.554, 3.889, 19.728], [6.781, 7.474, 21.312], [9.447, 7.349, 23.68], [1.722, 10.229, 15.215], [6.205, 7.362, 13.899], [8.282, 7.18, 19.548], [9.664, 4.411, 16.37], [1.193, 4.28, 17.9], [9.228, 2.192, 15.686], [3.451, 9.559, 10.135], [1.041, 2.328, 16.709], [2.146, 1.318, 12.563], [6.786, 0.61, 12.658], [5.296, 3.728, 17.999], [2.178, 5.31, 19.938], [6.99, 2.623, 19.697], [4.356, 0.123, 12.766], [0.165, 8.903, 16.819], [4.101, 9.084, 19.58], [1.538, 7.651, 20.585], [3.779, 4.977, 12.004], [5.215, 8.65, 17.347], [1.866, 2.318, 19.766], [6.908, 2.554, 16.506], [2.628, 9.14, 13.373], [-0.027, 8.065, 14.482], [1.209, 6.256, 16.302], [4.35, 2.8, 12.536], [8.041, 0.377, 18.892], [0.216, 5.464, 14.337], [6.277, 0.36, 14.878], [9.289, 10.694, 16.803], [8.036, 4.684, 11.991]]}, "notes_on_the_results": {"known_limit": "Where our DFT code holds a lanthanide's 4f shell in the core, it uses pslibrary's PAW files with an added f projector. That projector was set by agreement with VASP, so a repeat in VASP isn't wholly independent. "}, "run_times": ["melt and quench of 2 cells with the learned potential PET-MAD, 64 runs (174 atoms): 2,315 to 6,805 s each on 4 vCPUs (AMD EPYC, Intel Xeon).", "r²SCAN relaxation in our DFT code, 128 runs (174 atoms): 188 to 1,014 s each on 16 vCPUs (AMD EPYC, Intel Xeon).", "HSE06 single point in our DFT code, 4 runs (174 atoms): 614 to 946 s each on 16 vCPUs (AMD EPYC, Intel Xeon)."]}